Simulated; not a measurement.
{"formula": "YMgAlSe4", "space_group": "Imma", "property": "point defect", "of": {"defect": "Zr on Y's site"}, "method": {"name": "HSE06 supercell at one k-point, with the atoms held where r²SCAN+rVV10 left them after a search in PBEsol, and corrected for its size", "program": "VASP 6.6.1, with our DFT code for the band gap and the permittivities, and pydefect 0.10.1 for the correction"}, "notes": ["Charges from +1 to −1 were calculated, in a supercell of 56 atoms whose images lie 11.1 Å apart. There, at one mean-value k-point, away from Γ, VASP relaxed ten defect structures with PBEsol, and then, with r²SCAN+rVV10, the best at each charge that the defect held. A relaxation stops, often at its first step in the second functional, once it is predicted to gain under 4 meV more in the first or 8 meV in the second, and that gain is counted. One that runs out of steps may have up to 50 meV left. The size correction (after Kumagai and Oba) uses a static permittivity of 11.8 to 13.5 by axis.", "Only the nearest neighbours are listed, so longer bonds may be left out."], "caution": "Some of these results are doubtful; see the notes after them.", "structure": {"cell": {"a": 7.867, "b": 7.874, "c": 11.121}, "sites": [["Y", "4c", 0.25, 0.25, 0.25], ["Mg", "4a", 0, 0, 0], ["Al", "4e", 0, 0.25, 0.619], ["Se", "8h", 0, 0.0065, 0.7524], ["Se", "8i", 0.2408, 0.25, 0.9963]], "relaxed_in": "r²SCAN+rVV10", "starting_structure": "a calculated one from the Alexandria database"}, "values": {"host_band_gap_eV": 1.4, "stable_charges": [1, 0], "transition_levels": [{"charges": "+1/0", "above_valence_band_eV": 1.36, "below_conduction_band_eV": 0.03}]}, "ground_state": {"method": "r²SCAN+rVV10", "program": "our DFT code", "energy_above_hull_meV_per_atom": 58, "magnetic_order": "none"}, "notes_on_the_results": {"notes": ["VASP then ran HSE06 on two of the defect's structures and on the perfect cell, with the atoms held. Those are the states that were stable in r²SCAN or might become so, with any other spin that lay lowest in PBEsol but that neither of the two could hold, and the hybrid hasn't tested any other charge. The valence-band top is the perfect cell's highest level, moved by r²SCAN's step from its k-point to the true top, and the gap of 1.4 eV is HSE06's by our DFT code.", "As the Fermi level rises through the gap, the defect's charge goes from +1 to 0. (+1/0) lies 1.36 eV above the valence-band top and 0.03 eV below the conduction-band bottom. No negative state was found to be stable in the gap.", "Counting from the valence-band top, the study from r²SCAN+rVV10's energies, in the same gap, has (+1/0) at 1.37 eV.", "At a charge of +1, it has 6 Se at 2.70 Å, where Y had 6 Se at 2.82 Å. At a charge of 0, with one unpaired electron and 72% of the atoms' spin on one Zr, it has 6 Se at 2.74 Å, where Y had 6 Se at 2.82 Å.", "Where Zr has a partly filled d or f shell, its levels are less sure, since its structures and spins come from semilocal functionals, and a hybrid too can misplace such a shell. At a charge of −1 the extra electrons spread widely from each of the search's usual starting structures that settled in PBEsol, whose conduction band lies too low. So three distorted starting structures were relaxed again at a k-point where that band lies 0.71 eV higher. None gave a settled structure with those electrons localised in the gap. A DX centre isn't ruled out.", "The remaining notes are on the crystal's structure and ground state.", "At its size, the gap in r²SCAN+rVV10 is typically 20 to 40% too narrow, by our tests, and can be under half the real one."], "on_the_method": {"known_error": "Twenty donors' levels were 0.13 eV from measured ones on average, but the eight deeper than 0.1 eV were 0.3 off and the worst 1.2."}}, "run_times": {"this_property": ["Our DFT code, r²SCAN single point, 2 runs (14 atoms): 8 s (3×3×3 k-mesh) and 18 s (5×5×5 k-mesh) on 4 vCPUs (AMD EPYC).", "Our DFT code, r²SCAN single point with band energies (14 atoms, 3×3×3 k-mesh, bands at 47 k-points): 10 s on 16 vCPUs (AMD EPYC).", "Our DFT code, r²SCAN single point with band energies, 2 runs (14 atoms): 11 s (3×3×3 k-mesh, bands at 5 k-points) and 13 s (4×4×4 k-mesh, bands at 4 k-points) on 4 vCPUs.", "Our DFT code, HSE06 single point (14 atoms, 48 k-points): 2.2 min on 16 vCPUs (Intel Xeon).", "Our DFT code, r²SCAN DFPT Γ-point phonons, permittivity and Born charges with their ground state (14 atoms, 72 k-points, further k-points of its own for the field's response): 60 s on 16 vCPUs (AMD EPYC).", "pydefect, finite-size charge corrections, 12 runs: 2 to 4 s each on 4 vCPUs, summing to 31 s.", "Its runs, timed or not, include those on the perfect crystal, and the semilocal search for the defect's structures."]}}